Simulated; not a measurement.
{"fragment": "HCOO", "formula": "CHO2", "covered_by": "(EtCp)*, 3 in the cell, or 1.9 a nm²", "abbreviations": {"EtCp": "ethylcyclopentadienyl, C7H9"}, "face": "Ru(0001)", "about": "Part of a network of reactions for the thermal atomic layer deposition of Ru on itself. The slab was cut from the crystal at rev-vdW-DF2's lattice (a = 2.711, c = 4.276 Å), and is 6.4 Å thick, with its lowest 50% of atoms held. In rev-vdW-DF2's tests of this slab with Cl, CO and an adatom, a finer k-mesh than the energies' moved an energy of adsorption by up to 0.01 eV (0.5%), a wider cell (where the site was the same) by 0.01 eV (0.6%), and more held layers by 0.07 eV (3.3%), where the percentages are of those energies' mean size.", "method": "Plane-wave PAW DFT in our DFT code. rev-vdW-DF2 made the structures and vibrations, from starts that learned potentials proposed, and r²SCAN+rVV10, optB88-vdW and RPBE are single points on those structures. optB88-vdW is close kin to rev-vdW-DF2, so their agreement shows little. RPBE has no dispersion, so it binds large fragments too weakly, to the slab and to each other. A star marks what is adsorbed. Energies are electronic, with no zero-point energy unless they say so. PET-MAD ran with D3 dispersion. The slab is Ru100, with its lowest 50 atoms held, in a cell of 1.59 nm² by 25 Å, with a dipole correction. Its k-mesh is 2×2 shifted for structures and 3×3 shifted for energies, which are extrapolated from a Gaussian smearing of 0.2 eV. Each energy had a search for lower electronic states. rev-vdW-DF2's also tested for a magnet, and the other methods have spin only where it found one. In a bond or a structure the slab's atoms are marked (s) and the layer's (l), and z is from the slab's highest atom under the layer alone. Atoms count as bonded within 1.22 times the sum of their covalent radii plus 0.1 Å, and hollows of different stacking aren't told apart. Wavenumbers are with the slab held still, so by the reduced mass the stretch of a bond to one of its atoms is too low, by up to about half where that atom is much the lighter. The layer is held still too, so the stretch of a heavy atom's bond to one of its light atoms can be several times too low. The layer's copies are spectators, and whatever the equation names is added to them. Every structure has that same count, which stay whole on the slab but are arranged anew, and its energy is taken against the layer alone, as its own search arranged it, which needn't be the lowest way. What is added can squeeze the spectators into the rest of a small cell, which can cost more than on a wide face at this coverage. Only a metal atom that is added, bare or in a complex, may bond to spectators, and not if one of its ligands is their like. Any other bond to one counts as another species, and so as another step. Whether such a layer would form, or last at a process's temperature, isn't tested here.", "the_layer_alone_in_rev-vdW-DF2": {"copies_by_their_bonds": {"C to 1 Ru (×4); C to 2 Ru": 2, "C to 1 Ru (×5)": 1}}, "known_errors": ["Against 9 binding energies of H, O and small molecules on Ru, Rh and Ir, derived from measurements, the mean absolute error was 0.33 eV (29% of the mean size) in rev-vdW-DF2, 0.49 (43%) in r²SCAN+rVV10, 0.33 (29%) in optB88-vdW and 0.29 (25%) in RPBE. In rev-vdW-DF2, all of them were too strong. RPBE's error is mostly that of NH₃ and two alkanes, which it binds too weakly or not at all. In rev-vdW-DF2, 7 differences between them of over 0.2 eV (0.61 on average) were 25% off, and 100% had the right sign. So rev-vdW-DF2 missed our pass mark (0.2 eV and 25%, with differences under 50% off and 85% right in sign). Trends between faces are barely tested. No measured case had a halogen, a precursor or a large ligand, or was on Mo or a compound.", "That check is of clean faces. Among spectators only two values were checked, water's binding among O on Ru and CO's barrier to burning among O on Rh (with 0.44 of a layer, against the measured 0.5), and the mean absolute error was 0.18 eV (20% of the mean size) in rev-vdW-DF2, 0.33 (37%) in r²SCAN+rVV10, 0.18 (21%) in optB88-vdW and 0.27 (30%) in RPBE. These are too few for a pass.", "A lower arrangement may exist. A fragment that is no step's reactant has seldom had such a start.", "Of 161 random states and tops on covered faces, a search twice as long from another seed found one lower by over 0.1 eV for 29 (18%), by 1.12 eV at most, and only a higher one for 25. It found one for 1 of the 2 that had none.", "In 14 random cases with no spin in the narrower cells, VASP's r²SCAN+rVV10 gave the saddles' heights over their two ends within 0.008 eV of this program's on average (1.0% of their mean size), and 0.04 eV at worst."], "search": "The learned potential PET-MAD relaxed 73 starts, and then 64 changes to the lowest. Some were set aside, as it bonded to a spectator (1 start). Another learned potential relaxed the lowest again. DFT relaxed 4 of the proposed structures.", "reaction": "2 H2O(g) + CH4(g) → HCOO* + 3.5 H2(g)", "its_energy_eV": {"covered": {"rev-vdW-DF2": 0.51, "r²SCAN+rVV10": 0.54, "optB88-vdW": 0.35, "RPBE": 1.7, "range": "1.35 eV, 174% of their mean size (0.19 eV without RPBE)", "signs": "agree"}, "clean": {"rev-vdW-DF2": 0.67, "r²SCAN+rVV10": 0.73, "optB88-vdW": 0.54, "RPBE": 1.57}}, "rise_from_the_clean_face_eV": {"rev-vdW-DF2": -0.16, "r²SCAN+rVV10": -0.19, "optB88-vdW": -0.19, "RPBE": 0.13, "range": "0.32 eV, 191% of their mean size (0.03 eV without RPBE)", "signs": "differ, but only by RPBE's"}, "in_rev-vdW-DF2": {"bonded": "O to 1 Ru (×2)", "bonded_on_the_clean_face": "O to 1 Ru (×2)", "bonds_to_the_slab_Å": {"O1–Ru(s)": [2.15], "O4–Ru(s)": [2.14]}, "own_bonds_Å": {"O1–C2": 1.26, "C2–H3": 1.11, "C2–O4": 1.27}, "bader_charge_e": -0.66, "bader_charges_e": {"O1": -1.14, "C2": 1.57, "H3": 0.05, "O4": -1.13}, "work_function_eV": {"the_layer_alone": 3.76, "with_it": 3.66}, "wavenumbers_cm-1": "109 148 163 285 319 324 745 947 1297 1326 1512 2907", "to_the_nearest_spectators_Å": ["O4–H(l) 2.25", "O1–H(l) 2.31", "C2–H(l) 2.79"], "structure_Å": "O1 0.00 0.00 2.04; C2 0.58 -0.97 2.60; H3 0.60 -0.96 3.71; O4 1.14 -1.96 2.04; Ru(s) -0.14 0.17 -0.09; Ru(s) 1.20 -2.15 -0.09; H(l) -0.05 -3.81 2.47; H(l) 0.01 2.29 2.38; H(l) 3.25 -0.27 2.24"}, "notes": ["Some of the clean face's values are from a cell of another width."], "run_times": ["a search for a fragment's layers with the learned potential PET-MAD (244 atoms): 4,527 s on 16 vCPUs (AMD EPYC).", "anneals by molecular dynamics, and relaxations with a learned potential, and not DFT (148 atoms): 138 s on one shared H100.", "relaxations with a learned potential, and not DFT, 2 runs (148 to 152 atoms): 2 to 3 s each on one shared H100.", "rev-vdW-DF2 relaxation of a slab in our DFT code, 8 runs (148 to 152 atoms): 525 to 2,606 s each on 16 vCPUs (AMD EPYC, Intel Xeon).", "rev-vdW-DF2 single point on a slab in our DFT code, with a search for lower electronic states, 4 runs (148 to 152 atoms): 71 to 922 s each on 16 vCPUs (AMD EPYC).", "a search for a fragment's poses with the learned potential PET-MAD (104 atoms): 648 s on 16 vCPUs (AMD EPYC).", "a search for a fragment's poses among spectators with the learned potential PET-MAD (152 atoms): 706 s on 16 vCPUs (AMD EPYC).", "r²SCAN+rVV10 single point on a slab in our DFT code, with a search for lower electronic states, 2 runs (148 to 152 atoms): 371 to 423 s each on 16 vCPUs (AMD EPYC).", "optB88-vdW single point on a slab in our DFT code, with a search for lower electronic states, 2 runs (148 to 152 atoms): 160 to 193 s each on 16 vCPUs (AMD EPYC, Intel Xeon).", "RPBE single point on a slab in our DFT code, with a search for lower electronic states, 2 runs (148 to 152 atoms): 97 to 158 s each on 16 vCPUs (AMD EPYC).", "rev-vdW-DF2 force constants of an adsorbate by finite differences in our DFT code (152 atoms): 1,160 s on 16 vCPUs (AMD EPYC)."]}